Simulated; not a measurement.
{"formula": "Ac(HF)(BF4)2F", "space_group": "P2_1/m", "property": "electric field gradients and quadrupole couplings", "method": {"name": "r²SCAN", "program": "dft", "known_error": "In our tests on 74 crystals, 83 quadrupole couplings of various elements lay typically 10% from the measured ones, and within 25% four times in five, though small ones can be far off."}, "notes": ["The gradients are for atoms at rest. Vzz is the tensor's principal value of largest size. A coupling is the size of eQVzz/h, for the isotope's tabulated quadrupole moment Q (Stone, IAEA, INDC(NDS)-0833, 2021). A site's number counts its element's sites in the structure's order.", "We haven't compared a gradient at Ac with measurement, so the known error doesn't cover it.", "Our tests had no ²H.", "The values leave out spin–orbit coupling.", "The remaining notes are on the crystal's structure and ground state.", "The gap of a halide in r²SCAN is typically 25 to 35% too narrow, by our tests."], "structure": {"cell": {"a": 7.436, "b": 6.179, "c": 8.927, "beta": 112.6}, "sites": [["Ac", "2e", 0.2385, 0.25, 0.1603], ["B", "2e", 0.4226, 0.25, 0.8088], ["B", "2e", 0.7403, 0.25, 0.5488], ["H", "2e", 0.9474, 0.25, 0.3734], ["F", "2a", 0, 0, 0], ["F", "2e", 0.2868, 0.25, 0.8847], ["F", "2e", 0.3326, 0.25, 0.6444], ["F", "2e", 0.5872, 0.25, 0.3964], ["F", "2e", 0.9183, 0.25, 0.5302], ["F", "2e", 0.9589, 0.25, 0.2697], ["F", "4f", 0.2723, 0.5653, 0.3647], ["F", "4f", 0.4569, 0.5652, 0.1356]], "relaxed_in": "r²SCAN", "starting_structure": "a guess, made by putting other elements into another crystal's structure, and relaxing or resizing it with learned potentials"}, "values": {"sites": {"Ac": {"Vzz_1e21_V_per_m2": 22.9, "asymmetry": 0.0}, "B1": {"Vzz_1e21_V_per_m2": -0.58, "asymmetry": 0.08, "Vzz_axis": "towards a neighbouring F", "isotope": "11B", "quadrupole_coupling_size_MHz": 0.567, "highest_NQR_line_MHz": 0.284}, "B2": {"Vzz_1e21_V_per_m2": -0.092, "asymmetry": 0.05, "Vzz_axis": "towards a neighbouring F", "isotope": "11B", "quadrupole_coupling_size_MHz": 0.09, "highest_NQR_line_MHz": 0.045}, "H": {"Vzz_1e21_V_per_m2": 3.17, "asymmetry": 0.02, "isotope": "2H", "quadrupole_coupling_size_MHz": 0.219, "highest_NQR_line_MHz": 0.166}, "F1": {"Vzz_1e21_V_per_m2": 3.18, "asymmetry": 0.12}, "F2": {"Vzz_1e21_V_per_m2": 15.5, "asymmetry": 0.07}, "F3": {"Vzz_1e21_V_per_m2": 15.0, "asymmetry": 0.01}, "F4": {"Vzz_1e21_V_per_m2": 15.9, "asymmetry": 0.07}, "F5": {"Vzz_1e21_V_per_m2": 15.1, "asymmetry": 0.23}, "F6": {"Vzz_1e21_V_per_m2": 20.8, "asymmetry": 0.11}, "F7": {"Vzz_1e21_V_per_m2": 16.1, "asymmetry": 0.03}, "F8": {"Vzz_1e21_V_per_m2": 15.6, "asymmetry": 0.04}}}, "ground_state": {"method": "r²SCAN", "program": "dft", "energy_above_hull_meV_per_atom": 0, "magnetic_order": "none"}, "notes_on_the_results": {"notes": ["By Löwdin's projections, B1's p orbital along the axis of Vzz holds 0.51 electrons, and the two across it 0.50 each on average; B2's p orbital along the axis of Vzz holds 0.50 electrons, and the two across it 0.50 each on average. These counts move charge from anions to cations, so they compare only between sites with like neighbours, and to about 0.03 electron. In our tests an imbalance of under 0.2 electron followed the gradient poorly."]}, "run_times": {"this_property": ["r²SCAN single point with electric field gradients (28 atoms, 96 k-points): 10 s on 16 vCPUs (AMD EPYC).", "r²SCAN single point (28 atoms, 96 k-points): 12 s on 16 vCPUs (AMD EPYC).", "Together these used 5.9 vCPU-minutes."]}}